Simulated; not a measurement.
{"formula": "RbYCoCl6", "space_group": "C2", "property": "magnetic ordering temperature, exchange couplings and magnons", "method": {"name": "r²SCAN+U+rVV10 (U = 2.3 eV on Co) fit to collinear orders' energies, with a classical Monte Carlo", "program": "The DFT code and UppASD 6.0.2", "known_error": "On oxides and fluorides with a U it was mostly too low, and came within a quarter of the measured ordering temperature for 7 of 9 in our first test but only 1 of 11 in a second, where it gave 0.1 to 2 times the measured one, and it was far too high for a ferromagnetic iodide."}, "notes": ["These values belong to the calculated collinear order, which may well not be the real one, and another order would have others.", "The couplings are from the energies of collinear orders, with the relaxed crystal held. 12 runs were made, in cells of up to 36 atoms. The k-meshes have 12 to 24 points.", "The Curie–Weiss temperature is much rougher than an ordering temperature, and can have the wrong sign where couplings compete.", "With the same couplings, quantum spins S would have mean-field and Curie–Weiss temperatures (S + 1)/S times as large as these classical ones.", "With a U the couplings and magnons may still be too strong. Classical spins order too low, which can hide that in the temperature.", "The remaining notes are on the crystal's structure and ground state.", "The crystal's structure is within 0.1 Å of space group P312.", "In our tests on five chlorides and bromides, the gap in r²SCAN with a U was up to 1.5 eV too narrow.", "r²SCAN+U+rVV10 can choose the wrong magnetic order, or give one to a crystal that really has none.", "With a U, an order of the d orbitals can distort a crystal far more than it really does."], "caution": "Some of these results are doubtful; see the notes after them.", "structure": {"cell": {"a": 6.594, "b": 11.478, "c": 7.135, "beta": 90.09}, "sites": [["Rb", "2a", 0, 0, 0], ["Y", "2b", 0, 0.3338, 0.5], ["Co", "2b", 0, 0.6664, 0.5], ["Cl", "4c", 0.1248, 0.5097, 0.7071], ["Cl", "4c", 0.1688, 0.8106, 0.7032], ["Cl", "4c", 0.1988, 0.1798, 0.7038]], "relaxed_in": "r²SCAN+U+rVV10 (U = 2.3 eV on Co)", "starting_structure": "a calculated one from the Alexandria database"}, "values": {"curie_temperature_K": null}, "ground_state": {"method": "r²SCAN+U+rVV10", "program": "dft", "energy_above_hull_meV_per_atom": 42, "magnetic_order": "ferromagnetic", "kind_of_order_is_decided_in_this_method": false}, "notes_on_the_results": {"notes": ["The fit is too poor for any of the figures below to be given as a value. Such a misfit comes from couplings of more than two spins, from orbitals that are filled differently in different orders, or from longer couplings than could be fitted.", "They are fitted to E = −Σ J e·e over pairs of unit vectors, so a positive J favours parallel spins. There are 3 couplings, out to 7.1 Å, which take in those of longer bonds. The fit misses the energies by 0.01 meV per spin, where those energies span 0.15 meV per spin. The spins are Co 3.0 μB, by the orders' net moments.", "The chief couplings in meV, each with the first atom's number of such neighbours: Co–Co −0.05 (2 at 6.59 Å), −0.02 (4 at 6.62 Å), −0.01 (2 at 7.13 Å).", "All of one atom's couplings add up to: Co −0.18 meV.", "Cooled in UppASD, the model ends in a spiral with a period of about 9.1 Å, 0.15 meV per spin below this order. In that state the Co–Co pairs at 6.59 Å that are parallel in this order have a mean cosine of −0.92, and the Co–Co pairs at 6.62 Å that are parallel in this order have a mean cosine of −0.20.", "In a classical Monte Carlo (UppASD) the cooled state orders at 0.21 K, against 0.45 K in mean field. That state isn't the collinear order that was calculated. The Curie–Weiss temperature is −0.71 K for these classical spins.", "The remaining notes are on the crystal's structure and ground state.", "The crystal's relaxation began in space group P312 with 9 atoms in the primitive cell, and didn't keep that symmetry.", "The magnetic order is undecided, since the lowest states are too close to rank with confidence."]}, "run_times": {"this_property": ["r²SCAN+U+rVV10 single point, 8 runs (spin-polarised): from 7 s (18 atoms, 16 k-points) to 37 s (36 atoms, 12 k-points) on 16 vCPUs, summing to 2.4 min.", "r²SCAN+U+rVV10 single point, 4 runs (18 atoms, 16 k-points, spin-polarised): 38 to 67 s each on 4 vCPUs (Intel Xeon), summing to 3.1 min.", "UppASD, classical Heisenberg Monte Carlo temperature scan with the model's ground state (1 spin and 4 couplings per cell, supercells of some thousands of spins): 33 s on 16 vCPUs (AMD EPYC).", "Together these used 59 vCPU-minutes."]}}